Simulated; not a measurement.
{"formula": "Sr4RhTaO8", "space_group": "Cmmm", "property": "point defect", "of": {"defect": "Ta vacancy"}, "method": {"name": "DD-RSH-CAM supercell at one k-point, with the atoms held where r²SCAN left them after a search in PBEsol, and corrected for its size", "program": "VASP 6.6.1, with our DFT code for the band gap and the permittivities, and pydefect 0.10.1 for the correction"}, "notes": ["Charges from +1 to −5 were calculated, in a supercell of 84 atoms whose images lie 11.1 Å apart. There, at one mean-value k-point, away from Γ, VASP relaxed 37 defect structures with PBEsol, and then, with r²SCAN, the best at each charge that the defect held. A relaxation stops, often at its first step in the second functional, once it is predicted to gain under 4 meV more in the first or 8 meV in the second, and that gain is counted. One that runs out of steps may have up to 50 meV left. The size correction (after Kumagai and Oba) uses a static permittivity of 13 to 21 by axis.", "The remaining notes are on the crystal's structure and ground state.", "In our tests on compounds of Rh, Ir, Pd, Pt or Au with oxygen or a halogen, the gap in r²SCAN was typically 30 to 50% narrower than HSE06's, which may itself be too wide."], "caution": "Some of these results are doubtful; see the notes after them.", "values": {"stable_charges": null, "transition_levels": null}, "structure": {"cell": {"a": 5.574, "b": 12.697, "c": 5.568}, "sites": [["Sr", "4i", 0, 0.3524, 0], ["Sr", "4j", 0, 0.1453, 0.5], ["Rh", "2a", 0, 0, 0], ["Ta", "2c", 0.5, 0, 0.5], ["O", "4i", 0, 0.1642, 0], ["O", "4j", 0, 0.34, 0.5], ["O", "8o", 0.2529, 0, 0.2539]], "relaxed_in": "r²SCAN", "starting_structure": "a guess, made by putting other elements into another crystal's structure, and relaxing or resizing it with learned potentials"}, "ground_state": {"method": "r²SCAN", "program": "our DFT code", "energy_above_hull_meV_per_atom": 0, "magnetic_order": "none"}, "notes_on_the_results": {"notes": ["VASP then ran DD-RSH-CAM on eight of the defect's structures and on the perfect cell, with the atoms held. Those are the states that were stable in r²SCAN or might become so, and the hybrid hasn't tested any other charge. The valence-band top is the perfect cell's highest level, moved by r²SCAN's step from its k-point to the true top, and the gap of 5.2 eV is DD-RSH-CAM's by our DFT code. These values leave out spin–orbit coupling, which hardly changes the ground state's gap. DD-RSH-CAM's share of exact exchange falls from 100% at short range to 22% at long range, which is the inverse of the crystal's electronic permittivity, and is half way between at 0.3 Å. Where a band edge is made of d levels whose shell isn't full, DD-RSH-CAM's gap can be far too wide: by 1 to 3 eV in the monoxides from MnO to NiO (Liu et al., 2020, J. Phys.: Condens. Matter 32, 015502). In our tests it is 0.7 eV too wide in TiO₂, whose shell is empty, and in LiCoO₂, whose cobalt has no moment, it is 6.5 eV where HSE06 gives 4.2.", "Its levels in DD-RSH-CAM aren't settled, since not every run finished soundly.", "Counting from the valence-band top, the study from r²SCAN's energies, in HSE06's gap of 3.5 eV, has (0/−1) not settled; (−1/−2) not settled; (−2/−4) at 1.62 eV; (−4/−5) at 2.11 eV. That puts (−2/−4) 1.88 eV and (−4/−5) 1.39 eV below HSE06's conduction-band bottom. Not all of that study's levels are settled.", "These further numbers aren't settled. By DD-RSH-CAM's own states, at −1, −2, −4 and −5, (−1/−2) lies 1.04 eV above the valence-band top, (−2/−4) lies 2.07 eV above the valence-band top and (−4/−5) lies 2.32 eV above the valence-band top."], "on_the_method": {"known_error": "This sort of defect wasn't checked systematically, but donors' levels deeper than 0.1 eV were 0.4 eV from measured ones on average, and anion vacancies' 0.2 eV."}}, "run_times": {"this_property": ["Our DFT code, r²SCAN DFPT permittivity and Born charges with their ground state (14 atoms, 96 k-points, further k-points of its own for the field's response): 24 s on 16 vCPUs (AMD EPYC).", "Our DFT code, RPA@r²SCAN dielectric matrix at one q-point with its ground state (14 atoms, 4 k-points, 822 empty bands, 150 eV screening cutoff): 19 s on 16 vCPUs (Intel Xeon).", "Our DFT code, DD-RSH-CAM single point (14 atoms, 48 k-points): 42 s on 16 vCPUs (Intel Xeon).", "Our DFT code, DD-RSH-CAM's screened stand-in single point with band energies (14 atoms, 48 k-points, bands at 3 k-points): 80 s on 16 vCPUs (Intel Xeon).", "Our DFT code, r²SCAN single point (14 atoms, 48 k-points): 13 s on 4 vCPUs (Intel Xeon).", "Our DFT code, HSE06 single point with band energies (14 atoms, 48 k-points, bands at 3 k-points): 2.2 min on 16 vCPUs (Intel Xeon).", "Our DFT code, r²SCAN single point with band energies (14 atoms, 162 k-points, bands at 4 k-points): 22 s on 4 vCPUs (Intel Xeon).", "Our DFT code, r²SCAN DFPT Γ-point phonons, permittivity and Born charges with their ground state (14 atoms, 96 k-points, further k-points of its own for the field's response): 52 s on 16 vCPUs (AMD EPYC).", "pydefect, finite-size charge corrections, 53 runs: 2 to 5 s each on 4 vCPUs, summing to 2.1 min.", "Its runs, timed or not, include those on the perfect crystal, and the semilocal search for the defect's structures."]}}